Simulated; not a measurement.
{"formula": "RbNa7Co2O6", "space_group": "C2/m", "property": "band gap and magnetic moments under pressure", "method": {"name": "r²SCAN+U (U = 2.3 eV on Co), from cells of slightly less and more volume with the shape and atoms relaxed, at 0 K", "program": "dft", "known_error": "In our tests of r²SCAN on nine mostly stiff crystals without moments, the gap's dE/d ln V was on average 1.0 eV from the measured one and its dE/dP 7 meV per GPa, though a soft crystal's error per GPa can be many times that, and those tests say nothing of a magnet's slopes."}, "notes": ["The remaining notes are on the crystal's structure and ground state.", "In our tests on oxides, the gap in r²SCAN with a U missed measured ones by 0.5 eV on average, and was about as often too wide as too narrow.", "r²SCAN+U can choose the wrong magnetic order, or give one to a crystal that really has none."], "structure": {"cell": {"a": 10.708, "b": 4.357, "c": 10.724, "beta": 91.92}, "sites": [["Rb", "2a", 0, 0, 0], ["Na", "2d", 0, 0.5, 0.5], ["Na", "4i", 0.1439, 0, 0.7189], ["Na", "4i", 0.2361, 0, 0.4063], ["Na", "4i", 0.2743, 0, 0.1055], ["Co", "4i", 0.4136, 0, 0.7605], ["O", "4i", 0.3156, 0, 0.8968], ["O", "4i", 0.3236, 0, 0.6045], ["O", "4i", 0.4163, 0, 0.2734]], "relaxed_in": "r²SCAN+U (U = 2.3 eV on Co)", "starting_structure": "a measured one from the Crystallography Open Database"}, "values": {"gap_slope_with_pressure_meV_per_GPa": 45.8, "gap_slope_with_log_volume_eV": -2.32, "least_direct_gap_slope_with_log_volume_eV": -2.29, "log_moment_slope_with_log_volume": 0.02, "hydrostatic_bulk_modulus_GPa": 50.6}, "ground_state": {"method": "r²SCAN+U", "program": "dft", "energy_above_hull_meV_per_atom": 0, "band_gap_eV": 1.77, "magnetic_order": "antiferromagnetic"}, "notes_on_the_results": {"notes": ["With 2% less and more volume (steps of 0.02 in ln V), and the shape and atoms relaxed, in the same magnetic order, the pressure changes by +1.06 and −0.97 GPa, which is a bulk modulus of 50.6 GPa. Each 1% of volume changes a by 0.35%, b by 0.32% and c by 0.32%, and the angles too.", "The r²SCAN+U gap changes by +47 meV when squeezed and by −46 meV when stretched, so dE/d ln V is −2.32 eV and dE/dP is 45.8 meV per GPa.", "The least direct gap changes by +46 meV when squeezed and by −46 meV when stretched, so its dE/d ln V is −2.29 eV and its dE/dP is 45.2 meV per GPa.", "The integral of the spin density's size, which is 0.40 μB per atom, changes by −0.04% when squeezed and by +0.03% when stretched, so d ln m/d ln V is 0.02."]}, "run_times": {"this_property": ["r²SCAN+U relaxation in a fixed cell, 9 runs (32 atoms, 105 k-points, spin-polarised): from 65 s (2 steps) to 2.8 min (6 steps) on 16 vCPUs (AMD EPYC), summing to 17 min.", "r²SCAN+U single point with band energies, 3 runs (32 atoms, 105 k-points, bands at 45 k-points, spin-polarised): 67 to 80 s each on 16 vCPUs (AMD EPYC), summing to 3.6 min.", "Together these used 5.6 vCPU-hours."]}}